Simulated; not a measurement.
{"formula": "YCuGa3", "space_group": "I4mm", "property": "optical response and colour of a metal", "method": {"name": "r²SCAN", "program": "dft", "known_error": "In our tests on 21 metals, its reflectance near 633 nm missed the measured one by 4 percentage points in the median, but by 19 to 28 in copper, TiN and AuAl₂, and in an earlier test by 38 in VN."}, "notes": ["The spectrum is that of independent particles, without local fields or spin–orbit coupling. The free electrons' damping isn't calculated, but taken as 0.1 eV. The transitions between bands are smeared by 0.1 eV, and their lifetimes, which would smooth peaks and dips, are left out.", "A reflectance is a flat surface's at normal incidence, and the colour is that of its mirror reflection in daylight. They and ε are means over polarisations. The film is free-standing and has that mean ε, and the sunlight is AM1.5G. The sphere is far smaller than the wavelength, and a value for a range is a mean over photon energy. The dip is the lowest clear local minimum from 390 to 750 nm, and its place is only rough.", "r²SCAN puts the filled d bands of Cu too high, so any transitions from them begin too low, in a true metal by some tenths of an eV.", "The lowest plasmon is taken as the first energy at which ε₁ rises through zero with an ε₂ under 2, or under 5 if that zero is sharp. The strongest peak of energy loss can lie far higher. Over 8 eV ε₁ often grazes zero, so the plasmon can be many eV wide, and another zero could have counted. Its energy hasn't been tested against measurement."], "values": {"unscreened_plasma_energy_of_free_electrons_eV": 4.79, "least_unscreened_plasma_energy_over_polarisations_eV": 3.59, "polarisation_of_plasmon_and_onset": "across c", "lowest_plasmon_eV": 14.19, "interband_onset_eV": null, "reflectance_percent": {"450 nm": 56, "550 nm": 62, "633 nm": 60, "650 nm": 58}, "permittivity_at_633_nm": {"ε1": 6.6, "ε2": 36}, "dip_in_reflectance": {"wavelength_nm": 700, "reflectance_percent": 53}, "interband_ε2": {"0.5 eV": 33, "0.75 eV": 41, "1 eV": 45, "1.25 eV": 28, "1.5 eV": 29, "2 eV": 37, "3 eV": 20, "5 eV": 7.8}, "colour_CIELAB": {"L*": 83, "a*": -2, "b*": 4, "C*": 5}, "sunlight_absorbed_by_an_opaque_piece_percent": 39, "daylight_through_a_10_nm_film_percent": 15, "width_of_hyperbolic_range_eV": 0.0, "absorption_of_a_small_sphere_in_water_um2_per_um3": {"400 to 700 nm": 11, "700 to 1350 nm": 4.6}, "mean_interband_ε2_from_800_to_2500_nm": 37}, "structure": {"cell": {"a": 4.073, "c": 10.588}, "sites": [["Y", "2a", 0, 0, 0], ["Cu", "2a", 0, 0, 0.374], ["Ga", "2a", 0, 0, 0.5943], ["Ga", "4b", 0, 0.5, 0.2501]], "relaxed_in": "r²SCAN", "starting_structure": "a calculated one from the Alexandria database"}, "ground_state": {"method": "r²SCAN", "program": "dft", "energy_above_hull_meV_per_atom": 0, "magnetic_order": "none"}, "notes_on_the_results": {"notes": ["The free electrons' plasma energy is 4.79 eV (5.3 across c and 3.6 along c). The plasmon is given for light polarised across c, where the crystal conducts best. That polarisation's ε₁ first rises through zero at 0.79 eV, but with an ε₂ of 40 that is too damped to count as a plasmon. The lowest zero that is sharp, or has little loss, is the plasmon at 14.19 eV.", "Up to 8 eV, the mean ε₂ of the transitions between bands has local peaks of 46 at 0.7 eV and 37 at 2.0 eV. For light polarised across c, the ε₂ of the transitions between bands is already over 1 at 0.3 eV, the lowest energy that is looked at, so no onset is given. A clear window, in which it stays under 1 just above the plasmon, is looked for only where the plasmon lies under 5 eV.", "At 633 nm, depending on the polarisation, it reflects 63% across c and 55% along c, a contrast of 7 points by the unrounded values.", "Between 0.5 and 5 eV, a small sphere of it in water absorbs with its most prominent peak at 1.72 eV, where its cross-section for each volume is 6.9 μm² per μm³ and ε is 4.5 + 23i. By 5 eV that cross-section has risen further, to 66. The sphere's plasmon needs ε₁ near −3.5 and a small ε₂.", "From 2.02 eV to 2.60 eV, ε₁ is negative for one polarisation and positive for another, and that is the widest of several such stretches. But to count as hyperbolic it has to be larger in size than ε₂ in both, and no such range is 0.05 eV wide. Within that stretch it comes nearest at 2.06 eV, where ε is −5.1 + 40i across c and 3.0 + 25i along c."]}, "run_times": {"this_property": ["r²SCAN single point with independent-particle optics (5 atoms, 800 k-points, 400-point k-mesh for the optics, 67 bands, k·p interpolation between the k-points): 39 s on 4 vCPUs (AMD EPYC)."]}}